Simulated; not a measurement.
{"formula": "KMgCrF6", "space_group": "P-31c", "property": "Bader charges", "method": {"name": "r²SCAN+U (U = 1 eV on Cr), with Bader's analysis of the density", "program": "our DFT code", "known_error": "In our tests on over 100 crystals, our DFT code's and VASP's mean charges of an element differed by 0.01 e in the median, and by about 0.3 e at most, in perchlorates, where our DFT code's match a calculation with all the electrons."}, "notes": ["A Bader charge is not an oxidation state: in a salt it's usually smaller, and in an alloy it also counts how the atoms share the space.", "Our own script averages the atoms' charges, and gives any maximum of the density on a bond between two like atoms of a non-metal or metalloid to those atoms.", "The remaining notes are on the crystal's structure and ground state.", "In our tests on five chlorides and bromides, the gap in r²SCAN with a U was up to 1.5 eV too narrow. We have tested no fluoride, whose gap may be several eV too narrow.", "r²SCAN+U can choose the wrong magnetic order, or give one to a crystal that really has none."], "caution": "The crystal's structure or ground state is in some doubt; see the notes after the results.", "structure": {"cell": {"a": 5.21, "c": 11.436}, "sites": [["K", "2b", 0, 0, 0], ["Mg", "2c", "1/3", "2/3", 0.25], ["Cr", "2d", "2/3", "1/3", 0.25], ["F", "12i", 0.0106, 0.3778, 0.6575]], "relaxed_in": "r²SCAN+U (U = 1 eV on Cr)", "starting_structure": "a calculated one from the Alexandria database"}, "values": {"mean_charges_e": {"K": 0.92, "Mg": 1.79, "Cr": 2.05, "F": -0.79}, "mean_basin_volumes_Å3": {"K": 20.3, "Mg": 4.5, "Cr": 7.5, "F": 15.9}}, "ground_state": {"method": "r²SCAN+U", "program": "our DFT code", "energy_above_hull_meV_per_atom": 8, "magnetic_order": "ferromagnetic", "kind_of_order_is_decided_in_this_method": false}, "notes_on_the_results": {"notes": ["The basins leave out 5% of the cell, where the density is under 0.001 electrons per bohr³.", "The remaining notes are on the crystal's structure and ground state.", "The magnetic order is undecided, since the lowest states are too close to rank with confidence."]}, "run_times": {"this_property": ["Our DFT code, r²SCAN+U single point with Bader charges (18 atoms, 196 k-points, spin-polarised): 23 s on 16 vCPUs (Intel Xeon)."]}}